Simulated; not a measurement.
{"formula": "PdRuF5", "space_group": "P-1", "property": "Mössbauer parameters", "of": {"nucleus": "99Ru"}, "method": {"name": "r²SCAN", "program": "dft", "known_error": "In our tests its isomer shifts missed 11 measured ones by 0.06 mm/s on average, of a range of 1.9."}, "notes": ["The parameters are for atoms at rest. Velocities are for the γ ray of 89.4 keV. The coupling is eQVzz, for the excited level's tabulated quadrupole moment Q of +231 mb (Stone, IAEA, INDC(NDS)-0833, 2021). A site's number counts its element's sites in the structure's order.", "The hyperfine field rests on the calculated magnetic order, leaves out its orbital and dipolar parts, which can be as large, and isn't given as a value. In our tests on two oxides, with parallel spins, it was 0.9 and 2.9 times the measured one.", "The isomer shift is against Ru metal, from the density at the nucleus by a straight line that is fitted to the measured shifts of 11 sites. Four of those are complex ions, which we calculated in salts of our own choice. We haven't compared this nucleus's calculated couplings with measured ones.", "The gradients are those of the magnetic state, whose order, uneven filling of the orbitals or slight distortion can give a site a gradient or an asymmetry that the structure's symmetry forbids.", "The gradient at Ru depends on how its open d shell is filled, which spin–orbit coupling, left out here, can change. In our tests on four salts of Fe with nearly degenerate d orbitals, the splittings were mostly 1.6 to 3 times too large.", "The remaining notes are on the crystal's structure and ground state.", "Without a U, r²SCAN can turn an insulating oxide or halide with moments into a metal.", "r²SCAN can give a metal moments that are too large, or that the real one lacks, and can choose the wrong order."], "caution": "The crystal's structure or ground state is in some doubt; see the notes after the results.", "structure": {"cell": {"a": 5.388, "b": 5.549, "c": 7.53, "alpha": 70.09, "beta": 69.34, "gamma": 73.59}, "sites": [["Pd", "2i", 0.4976, 0.501, 0.2478], ["Ru", "1a", 0, 0, 0], ["Ru", "1b", 0, 0, 0.5], ["F", "2i", 0.0915, 0.0772, 0.7077], ["F", "2i", 0.2695, 0.6826, 0.0108], ["F", "2i", 0.2717, 0.2019, 0.9441], ["F", "2i", 0.2734, 0.6803, 0.5142], ["F", "2i", 0.2789, 0.1946, 0.3196]], "relaxed_in": "r²SCAN", "starting_structure": "a calculated one from the Alexandria database"}, "values": {"sites": {"Ru1": {"isomer_shift_mm_per_s": -0.61, "quadrupole_coupling_mm_per_s": 1.02, "Vzz_1e21_V_per_m2": 13.2, "asymmetry": 0.72, "Vzz_axis": "towards a neighbouring F", "contact_hyperfine_field_T": null}, "Ru2": {"isomer_shift_mm_per_s": -0.64, "quadrupole_coupling_mm_per_s": 1.12, "Vzz_1e21_V_per_m2": 14.4, "asymmetry": 0.8, "Vzz_axis": "at 85° to its shortest bond (to F)", "contact_hyperfine_field_T": null}}, "mean_isomer_shift_mm_per_s": -0.62}, "ground_state": {"method": "r²SCAN", "program": "dft", "energy_above_hull_meV_per_atom": 78, "magnetic_order": "ferromagnetic"}, "notes_on_the_results": {"notes": ["At Ru1 the calculation gives a contact hyperfine field of −29.0 T, counted as positive along the crystal's net spin moment.", "At Ru2 the calculation gives a contact hyperfine field of −28.2 T, counted as positive along the crystal's net spin moment.", "By Löwdin's projections, Ru1's d orbitals hold 6.06 electrons, and dxy + dx²−y² − (dxz + dyz)/2 − dz² is +0.42, with z along the axis of Vzz; Ru2's d orbitals hold 6.09 electrons, and dxy + dx²−y² − (dxz + dyz)/2 − dz² is +0.41, with z along the axis of Vzz. These counts move charge from anions to cations, so they compare only between sites with like neighbours, and to about 0.03 electron. A positive imbalance makes Vzz more positive, but uneven p orbitals, which aren't counted, often outweigh it.", "The remaining notes are on the crystal's structure and ground state.", "The crystal's relaxation began in space group C2/c with 14 atoms in the primitive cell, and didn't keep that symmetry.", "The ground state leaves out spin–orbit coupling, which is strong on Ru, and can change or remove the moments, and with them the order and any gap."]}, "run_times": {"this_property": ["r²SCAN single point with electric field gradients, 2 runs (28 atoms, spin-polarised): 95 s (160 k-points) and 2.6 min (280 k-points) on 16 vCPUs (AMD EPYC).", "r²SCAN single point (28 atoms, 280 k-points, spin-polarised): 3.3 min on 16 vCPUs (AMD EPYC).", "Together these used 2.0 vCPU-hours."]}}